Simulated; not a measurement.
{"material": "amorphous Si₉₀B₁₀ oxynitride with 57% N", "nominal_atomic_percent": {"B": 3.97, "N": 34.36, "O": 25.92, "Si": 35.75}, "how_its_cells_were_made": "The learned potential PET-MAD-S 1.6 cooled 6 melts of about 99 atoms (starting temperature 4000 to 4300 K) at 110 to 120 K/ps, with its pressure corrected to DFT's, to 45% of their starting temperature, and then to 300 K in a few ps. VASP, in r²SCAN+rVV10 without spin, then relaxed each glass's atoms and volume at 0 K. Springs kept the hot anions from pairing. So fast a quench leaves more disorder than a real glass has, and the composition may really crystallise or unmix.", "cell": "Number 6 of 6. One cell's values scatter about the glass's.", "atoms_in_the_cell": {"B": 4, "N": 34, "O": 25, "Si": 35}, "structure": {"method": "A learned potential's quench, last relaxed in r²SCAN+rVV10 by our DFT code.", "cubic_cell_side_angstrom": 10.501, "positions_angstrom": {"B": [[2.57, 8.87, 2.72], [0.94, 9.83, 6.56], [4.07, 6.11, 4.89], [10.13, 8.07, 5.38]], "N": [[5.97, 3.51, 4.01], [7.94, 10.12, 6.29], [4.51, 1.98, 10.17], [6.68, 8.28, 9.35], [1.05, 4.86, 2.42], [3.95, 8.51, 2.91], [1.97, 3.54, 7.75], [2.04, 5.99, 7.39], [0.08, 4.3, 9.2], [0.65, 9.55, 0.17], [9.47, 10.31, 8.56], [1.99, 9.0, 6.99], [0.32, 0.97, 2.05], [8.74, 7.73, 5.18], [5.65, 1.8, 1.87], [3.37, 7.31, 5.26], [6.65, 3.57, 9.66], [9.36, 5.37, 3.99], [0.92, 1.64, 9.65], [4.63, 5.92, 3.53], [2.17, 9.8, 3.79], [6.63, 0.99, 8.49], [0.81, 0.84, 6.81], [8.66, 9.96, 3.29], [4.3, 4.97, 5.87], [2.73, 0.82, 1.52], [9.76, 7.49, 2.17], [4.35, 9.9, 5.71], [6.41, 3.62, 7.14], [1.52, 2.1, 4.14], [0.71, 6.4, 0.23], [5.08, 10.07, 0.14], [0.63, 7.09, 5.39], [8.84, 2.08, 7.81]], "O": [[6.36, 7.97, 6.61], [10.06, 4.93, 6.63], [9.45, 1.44, 4.88], [4.2, 4.49, 8.59], [2.27, 3.98, 0.16], [6.83, 1.08, 4.46], [1.39, 4.53, 4.95], [3.25, 6.14, 1.31], [7.35, 7.14, 3.2], [8.76, 0.36, 0.6], [8.56, 5.98, 9.47], [6.99, 5.56, 5.38], [9.15, 8.27, 10.26], [5.3, 4.31, 1.41], [3.33, 3.61, 3.09], [6.07, 6.1, 8.3], [9.21, 4.9, 1.2], [7.29, 8.9, 1.41], [10.42, 9.37, 5.75], [8.72, 7.85, 7.72], [5.36, 7.33, 0.99], [1.81, 8.17, 1.88], [8.19, 2.08, 2.54], [4.22, 8.2, 8.04], [3.9, 0.26, 8.23]], "Si": [[8.21, 0.29, 4.75], [2.05, 7.35, 6.35], [5.1, 0.66, 9.23], [8.08, 0.45, 7.76], [7.89, 8.44, 6.45], [0.09, 5.48, 5.18], [0.48, 7.98, 0.99], [8.29, 8.37, 2.58], [5.95, 4.3, 5.61], [10.37, 1.26, 8.26], [5.63, 2.99, 0.49], [1.91, 5.35, 0.99], [1.76, 0.76, 3.01], [5.8, 4.54, 8.49], [9.84, 5.38, 10.26], [4.4, 0.89, 1.05], [8.01, 6.35, 4.45], [3.67, 9.55, 7.17], [6.05, 8.68, 0.41], [1.8, 3.78, 3.57], [5.71, 7.65, 8.06], [9.98, 5.7, 2.42], [3.65, 8.97, 4.58], [0.46, 1.56, 5.34], [7.26, 2.64, 8.29], [4.33, 6.99, 2.2], [9.57, 9.83, 10.14], [4.81, 4.3, 2.99], [3.24, 4.71, 7.29], [8.2, 7.51, 9.19], [1.23, 0.63, 0.59], [9.11, 0.77, 2.16], [6.66, 2.12, 3.23], [1.49, 3.27, 9.42], [0.77, 4.82, 7.71]]}}, "density": {"method": "The volume that VASP's r²SCAN+rVV10 gave after the learned potential's quench.", "known_error": "It was 4% from the measured density (root mean square) in 45 oxide glasses and dense films.", "g_per_cm3": 2.73}, "thermal_conductivity": {"method": "Calculated by the harmonic theory of Allen and Feldman, in r²SCAN+rVV10 without spin, by our plane-wave PAW DFT code. That relaxed the cell's atoms again at its volume, to 0.003 eV/Å, and found its force constants by perturbation theory, at 500 eV and Γ. They were interpolated to 4×4×4 wavevectors, with the long-ranged forces of the Born charges. A mode's diffusivity sums its couplings to the others by the heat flux, and we gave that sum's delta function a Gaussian's standard deviation of 1.9 meV, which is four spacings of the lower half of the modes. The modes have Bose–Einstein statistics, and the structure is frozen at every temperature. Anharmonicity, the long free paths of sound waves, any electrons' heat and a film's interfaces are left out.", "known_error": "It usually reads low, and it failed its check on films. For about 55 bulk oxide glasses at room temperature, it gave a median 0.8 of the measured value, and 0.65 to 1.1 for eight in ten. About a quarter of those were measured as diffusivities, which we multiplied by our own heat capacities. For 19 oxide and nitride films the median was 0.8 too, but that range was 0.5 to 1.6, and it predicted the changes between one laboratory's films no better than assuming none. In–Zn and In–Ga–Zn oxides read 0.45 to 0.75, and no oxide of Hf or Zr could be checked. Other temperatures are nearly unchecked, and the cold values can be much lower still, as Si₃N₄'s was at 100 K.", "cautions": ["Some of these results are doubtful; see the notes after them."], "at_300_k_w_per_m_k": 1.09, "along_x_y_and_z_at_300_k_w_per_m_k": [1.05, 1.04, 1.19], "by_temperature_w_per_m_k": {"100 K": 0.423, "150 K": 0.662, "200 K": 0.846, "250 K": 0.986, "300 K": 1.09, "400 K": 1.24, "500 K": 1.34, "600 K": 1.4}, "notes_on_the_results": {"cautions": ["In this cell, halving or doubling the Gaussian changes the value at 100 K by 11%."]}}, "dielectric_response": {"method": "Perturbation theory in r²SCAN+rVV10 by our DFT code, on a shifted 2×2×2 mesh, with the ions' part from the harmonic modes at Γ. One soft mode can dominate that part in a cell.", "known_error": "These weren't themselves checked against measurements. In 356 oxide cells both constants were a median 2% above those of a method in VASP, whose static constant erred by about 25% against measured oxides. That one was 1.6 to 1.8 times too high for five of nine films with much La or Zr, and only 0.4 to 0.6 of the four highest measured constants, those of Nb₂O₅, SrTa₂O₆, LaLuO₃ and a bismuth borate.", "electronic_dielectric_constant": 3.23, "static_dielectric_constant": 6.06, "mean_born_charges_e": {"B": 1.99, "N": -2.18, "O": -1.84, "Si": 3.21}}, "run_times": ["r²SCAN+rVV10 relaxation, perturbation theory with a field and Allen–Feldman sums in our DFT code (98 atoms): 314 s on 16 vCPUs (AMD EPYC)."]}